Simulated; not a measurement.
{"formula": "La2GeI2", "space_group": "P-3m1", "property": "Bader charges", "method": {"name": "r²SCAN+rVV10, with Bader's analysis of the density", "program": "our DFT code", "known_error": "In our tests on over 100 crystals, our DFT code's and VASP's mean charges of an element differed by 0.01 e in the median, and by about 0.3 e at most, in perchlorates, where our DFT code's match a calculation with all the electrons."}, "notes": ["A Bader charge is not an oxidation state: in a salt it's usually smaller, and in an alloy it also counts how the atoms share the space.", "Our own script averages the atoms' charges, and gives any maximum of the density on a bond between two like atoms of a non-metal or metalloid to those atoms.", "The values leave out spin–orbit coupling."], "caution": "The crystal's structure or ground state is in some doubt; see the notes after the results.", "values": {"mean_charges_e": {"La": 1.64, "Ge": -1.91, "I": -0.69}, "mean_basin_volumes_Å3": {"La": 24.2, "Ge": 38.3, "I": 50.2}}, "structure": {"cell": {"a": 4.471, "c": 10.877}, "sites": [["La", "2d", "1/3", "2/3", 0.1544], ["Ge", "1a", 0, 0, 0], ["I", "2d", "1/3", "2/3", 0.6564]], "relaxed_in": "r²SCAN+rVV10", "starting_structure": "a measured one from the Crystallography Open Database"}, "ground_state": {"method": "r²SCAN+rVV10", "program": "our DFT code", "energy_above_hull_meV_per_atom": 0, "magnetic_order": "none"}, "notes_on_the_results": {"notes": ["The remaining notes are on the crystal's structure and ground state.", "At its size, the gap in r²SCAN+rVV10 is typically 20 to 40% too narrow, by our tests, and can be under half the real one."]}, "run_times": {"this_property": ["Our DFT code, r²SCAN+rVV10 single point with Bader charges (5 atoms, 243 k-points): 19 s on 4 vCPUs (AMD EPYC)."]}}